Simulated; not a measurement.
{"formula": "ScNiRu", "space_group": "Imma", "property": "surface energy and work function", "of": {"face": "(1 0 1)", "terminations": ["Ni, with Sc at 0.52 Å beneath it as cut", "Sc, with NiRu2 at 1.52 Å beneath it as cut"]}, "method": {"name": "r²SCAN on a slab", "program": "dft", "known_error": "In our r²SCAN tests, work functions were 0.2 eV too low on average and up to 0.7 (37 faces of 16 crystals), and five elements' mean surface energies within 21% of measurement; compounds' are untested."}, "notes": ["The slab has no spin, so any moment that Ni would take up at the face is left out.", "The surface stress is rough: in our test on one face of a metal, it went from 0.8 to 1.9 N/m with the mesh and the thickness.", "The cut breaks 22.9 Sc–Ni (2.91 to 3.02 Å), 18.3 Sc–Ru (2.90 Å), 13.8 Sc–Sc (3.04 to 3.10 Å), 9.2 Ni–Ru (2.53 Å) and 4.6 Ni–Ni (2.45 Å) bonds per nm², for the two new faces together.", "The slab's two sides differ, so its energy and stress are their means, and any pair of numbers is in the order of the terminations.", "The slab is bare and stoichiometric. A learned potential (PET-OMat) chose its cut and starting positions, from which r²SCAN relaxed it, with its middle held. A reconstruction may have been missed, and no other thickness was tried."], "structure": {"cell": {"a": 4.893, "b": 4.953, "c": 7.326}, "sites": [["Sc", "4e", 0, 0.25, 0.6268], ["Ni", "4c", 0.25, 0.25, 0.25], ["Ru", "4a", 0, 0, 0]], "relaxed_in": "r²SCAN", "starting_structure": "a calculated one, made by putting other elements into a structure from the Materials Project or the Crystallography Open Database and relaxing it with the learned potential PET-OMat", "slab": {"atoms": 24, "thickness_A": 16.3, "surface_cell": {"a": 4.95, "b": 5.05, "gamma": 119.3}}}, "values": {"mean_surface_energy_J_per_m2": 2.17, "work_function_eV": [3.36, 2.41], "mean_tensile_surface_stress_averaged_over_directions_N_per_m": 2.8, "outer_atoms_move_out_from_slab_middle_A": [{"Ni": -0.11}, {"Sc": -0.19}]}, "ground_state": {"method": "r²SCAN", "program": "dft", "energy_above_hull_meV_per_atom": 0, "magnetic_order": "none"}, "notes_on_the_results": {"notes": ["Another cut of this face gives 2.17 J/m²."]}, "run_times": {"this_property": ["The learned potential PET-OMat, first guess at the structure, which DFT may not use (6 atoms): 6 s on 4 vCPUs (Intel Xeon).", "The learned potential PET-OMat, screening and relaxations of candidate slabs, 3 runs (at most 112 atoms): from 48 s (1 face) to 2.8 min (12 faces) on 16 vCPUs (AMD EPYC), summing to 4.5 min.", "r²SCAN relaxation in a fixed cell (24 atoms, 64 k-points, cell with vacuum, 5 steps): 3.7 min on 4 vCPUs (Intel Xeon 6975P-C).", "r²SCAN relaxation in a fixed cell, 2 runs (48 atoms, cell with vacuum, 5 steps): 6 s (32 k-points) and 7 s (40 k-points) on one H100 GPU.", "r²SCAN relaxation in a fixed cell, 4 runs (cell with vacuum): from 34 s (24 atoms, 64 k-points, 4 steps) to 2.4 min (48 atoms, 40 k-points, 5 steps) on 16 vCPUs (AMD EPYC), summing to 5.1 min.", "r²SCAN single point, 5 runs: from 82 s (6 atoms, 1,936 k-points) to 6.2 min (48 atoms, 72 k-points, cell with vacuum) on 4 vCPUs, summing to 18 min.", "r²SCAN single point, 8 runs: from 19 s (6 atoms, 2,376 k-points) to 2.5 min (48 atoms, 84 k-points, cell with vacuum) on 16 vCPUs (AMD EPYC), summing to 9.4 min.", "Together these used 6.5 vCPU-hours and 13 s of an H100.", "These runs were for 7 cuts of its faces together."]}}